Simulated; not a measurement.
{"formula": "TiVGeN", "space_group": "P-3m1", "property": "optical response and colour of a metal", "method": {"name": "r²SCAN", "program": "dft", "known_error": "In our tests on 21 metals, its reflectance near 633 nm missed the measured one by 4 percentage points in the median, but by 19 to 28 in copper, TiN and AuAl₂, and in an earlier test by 38 in VN."}, "notes": ["The spectrum is that of independent particles, without local fields or spin–orbit coupling. The free electrons' damping isn't calculated, but taken as 0.1 eV. The transitions between bands are smeared by 0.1 eV, and their lifetimes, which would smooth peaks and dips, are left out.", "A reflectance is a flat surface's at normal incidence, and the colour is that of its mirror reflection in daylight. They and ε are means over polarisations. The film is free-standing and has that mean ε, and the sunlight is AM1.5G. The sphere is far smaller than the wavelength, and a value for a range is a mean over photon energy.", "These are the figures of the magnetic order that is given, and can change much with that order. The plasma energy and colour can be far off if the moments are false.", "The lowest plasmon is taken as the first energy at which ε₁ rises through zero with an ε₂ under 2, or under 5 if that zero is sharp. The strongest peak of energy loss can lie far higher. Over 8 eV ε₁ often grazes zero, so the plasmon can be many eV wide, and another zero could have counted. Its energy hasn't been tested against measurement."], "caution": "The crystal's structure or ground state is in some doubt; see the notes after the results.", "values": {"unscreened_plasma_energy_of_free_electrons_eV": 4.04, "least_unscreened_plasma_energy_over_polarisations_eV": 3.01, "polarisation_of_plasmon_and_onset": "across c", "lowest_plasmon_eV": 16.69, "interband_onset_eV": null, "reflectance_percent": {"450 nm": 50, "550 nm": 55, "633 nm": 56, "650 nm": 55}, "permittivity_at_633_nm": {"ε1": -1.5, "ε2": 22}, "interband_ε2": {"0.5 eV": 91, "0.75 eV": 62, "1 eV": 36, "1.25 eV": 31, "1.5 eV": 26, "2 eV": 21, "3 eV": 12, "5 eV": 11}, "plasmonic_quality_−ε1/ε2_at_633_nm": 0.07, "colour_CIELAB": {"L*": 79, "a*": 0, "b*": 6, "C*": 6}, "sunlight_absorbed_by_an_opaque_piece_percent": 40, "daylight_through_a_10_nm_film_percent": 24, "width_of_hyperbolic_range_eV": 0.0, "absorption_of_a_small_sphere_in_water_um2_per_um3": {"400 to 700 nm": 17, "700 to 1350 nm": 5.1}, "mean_interband_ε2_from_800_to_2500_nm": 45}, "structure": {"cell": {"a": 3.025, "c": 12.403}, "sites": [["Ti", "2d", "1/3", "2/3", 0.0922], ["V", "2d", "1/3", "2/3", 0.4177], ["Ge", "2d", "1/3", "2/3", 0.7414], ["N", "1a", 0, 0, 0], ["N", "1b", 0, 0, 0.5]], "relaxed_in": "r²SCAN", "starting_structure": "a calculated one from the Open Quantum Materials Database"}, "ground_state": {"method": "r²SCAN", "program": "dft", "energy_above_hull_meV_per_atom": 95, "magnetic_order": "antiferromagnetic"}, "notes_on_the_results": {"notes": ["The free electrons' plasma energy is 4.04 eV (4.5 across c and 3.0 along c). The plasmon is given for light polarised across c, where the crystal conducts best. That polarisation's ε₁ first rises through zero at 1.87 eV, but with an ε₂ of 18 that is too damped to count as a plasmon. The lowest zero that is sharp, or has little loss, is the plasmon at 16.69 eV.", "For light polarised across c, the ε₂ of the transitions between bands is already over 1 at 0.3 eV, the lowest energy that is looked at, so no onset is given. A clear window, in which it stays under 1 just above the plasmon, is looked for only where the plasmon lies under 5 eV.", "At 633 nm, by axis, ε is 0.87 + 19i across c and −6.1 + 26i along c. Depending on the polarisation, it reflects 52% across c and 62% along c, a contrast of 10 points.", "The absorption of a small sphere of it in water has no strong, clear peak between 0.5 and 5 eV, but rises to 39 μm² per μm³ by 5 eV. The sphere's plasmon needs ε₁ near −3.5 and a small ε₂.", "From 4.86 eV to 5.90 eV, ε₁ is negative for one polarisation and positive for another, and that is the widest of several such stretches. But to count as hyperbolic it has to be larger in size than ε₂ in both, and no such range is 0.05 eV wide. Within that stretch it comes nearest at 5.56 eV, where ε is −2.8 + 9.5i across c and 3.8 + 13i along c.", "The remaining notes are on the crystal's structure and ground state.", "DFT often gives a metal weak moments that the real one lacks, so this one's may not be real."]}, "run_times": {"this_property": ["r²SCAN single point with independent-particle optics (8 atoms, 972 k-points, 98 bands, k·p interpolation between the k-points, spin-polarised): 2.8 min on 4 vCPUs (AMD EPYC)."]}}